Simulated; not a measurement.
{"kind": "a ferroelectric domain wall's energy and its barrier to moving", "material": "Hf₀.₅Zr₀.₅O₂ (ordered, in planes that alternate along c)", "phase": "the polar orthorhombic phase (Pca2₁), with its long axis a, its polar and spacer layers of oxygen stacked along b, and its polar axis c. Its non-polar parent is taken as the cubic fluorite", "condition": "on its own relaxed lattice", "wall": "180° wall on (010), with the tetragonal pattern reversed and the polar layers in register, which is locally Pbca", "domains": "B is A under the operation (a,b,−c) about a cation's site of the cubic fluorite. The tetragonal pattern is the oxygen columns' alternating shift along a.", "route": "As the wall moves, each oxygen stays within its own tetrahedron of cations. A layer at the wall can shear into the monoclinic phase, which may be lower, and isn't counted as a form of this wall.", "method": "Plane-wave PAW DFT at 0 K, with no applied field and no zero-point energy, in our DFT code, whose builds are named with the runs below. The main method is r²SCAN+rVV10, on whose forces the structures were relaxed. The periodic cell has 132 sites and two walls, and is 55 Å long. Its first two vectors are the single domain's, and its third was free. The two domains were joined at a plane and relaxed, from 1 start. The learned potential PET-MAD then relaxed 15 shaken or shifted copies of one wall, and found no other low form that passed our tests, which bar a sheared one. The step is a climbing elastic band of 11 images, on which one wall moves by 5.04 Å to its next like place, everywhere at once. PET-MAD relaxed 4 starting paths, and DFT 2 of them, with steps that the potential proposed. The barrier counts from the wall's own form, and a band can pass a monoclinic layer that lies lower than its images show. For those starts and steps, a rough term for long-range electric fields was added to the potential. All that was done again in r²SCAN and PBEsol, each from its own relaxed crystal. The values in LDA and HSE06 are single points on the main method's structures, stretched to each one's own lattice, which tend to agree better than separate relaxations would. Our DFT code's energies are on a 4×4×1 k-mesh through Γ, where the relaxations had it shifted, at a cutoff of 540 eV (510 in HSE06). Its search for lower electronic states was on for each of those points, which were closed shells, without spin. A real wall moves far more easily, by small nuclei and with the help of heat.", "numerical_checks": "In a few early wurtzites and PbTiO₃, VASP's wall energies and barriers on the same structures lay within 3% of these. In 19 walls a search three times as wide changed no energy by over 0.1%, and lowered no barrier by over 3.4 mJ/m² (7%). In short cells of 17 wurtzites and PbTiO₃ the RPA's wall energies lay 3 to 14% over r²SCAN's, and its barriers within 9%. In AgI, CuI and CuBr its energies were 25 to 290% higher, and its barriers up to 41%. In nine fluorites its energies lay within 3%, but for the Pbca wall's, which were about 10 mJ/m² (35 to 71%) lower, and its barriers were up to 54% higher. In longer cells GaN's values moved by under 1%, and the energy and barrier of PbTiO₃'s 90° wall by 1.5 and 11%.", "series": ["Domain walls in Hf₀.₅Zr₀.₅O₂ (ordered, in planes that alternate along c), on its own relaxed lattice, changing the wall", "The 180° wall on (010), with the tetragonal pattern reversed and the polar layers in register, which is locally Pbca, moving so that each oxygen stays within its own tetrahedron of cations, in bulk Hf₀.₅Zr₀.₅O₂ (ordered, in planes that alternate along c) that is strained across its polar axis, changing the biaxial strain", "The 180° wall on (010), with the tetragonal pattern reversed and the polar layers in register, which is locally Pbca, moving so that each oxygen stays within its own tetrahedron of cations, in crystals of the fluorite family on their own lattices, changing the crystal"], "lab_check": "No measured wall energy, barrier or binding energy was found for HfO₂ or ZrO₂, so these values are unchecked. Of the first twelve 180° walls calculated in Hf₀.₅Zr₀.₅O₂, the main method's lowest is the one that is locally Pbca, which is the one that has been imaged (PMC8814215). That is a weak test, since earlier calculations agree. A preprint's line scans find more La at two of HfO₂'s walls than in the domains (arXiv:2603.15041), and our mark, set beforehand, was that La paired with a vacancy binds by over 0.05 eV at more than half of the walls. It does so at four of the six that were calculated, one of them by only 0.07 eV, and the other two give no binding, since the vacancy hops. That too is weak, as it tests only a sign, and our rule for telling a hop was settled after those runs.", "wall_energy_mJ_per_m2": {"r²SCAN+rVV10": -30.5, "r²SCAN": -19.1, "PBEsol": -24.1, "LDA": -32.0, "HSE06": -12.2}, "barrier_to_one_step_mJ_per_m2": {"r²SCAN+rVV10": 561.8, "r²SCAN": 527.2, "PBEsol": 514.7, "LDA": 523.6, "HSE06": 516.9}, "agreement": "The methods agree on the sign of the wall's energy, and span 62% of the largest value. The methods agree on the sign of the barrier, and span 8% of the largest value.", "frame": "The wall lies in the xy plane, with the domain A above it and B below, and a step moves it upwards, so that B grows. From the non-polar parent, A's cations are shifted against its anions towards +x, and B's towards −x, and at a 90° wall both towards +z as well. A row is a line of atoms along x.", "in_r²SCAN+rVV10": {"single_domain": {"lattice_Å": {"a": 5.251, "b": 5.039, "c": 5.063}, "change_of_polarisation_as_the_wall_passes_by_Berry_phases_µC_per_cm2": 107.8}, "expansion_across_the_wall_pm": -3, "offset_of_A's_cation_lattice_from_B's_along_x_and_y_pm": [-8, 0], "rows_across_the_wall": {"columns": "element, height above the wall (Å), shift along x (Å) from the middle of its four cations in the cubic parent", "rows": ["O -7.6 0.576", "O -7.6 0.578", "O -5.0 0.002", "O -5.0 0.001", "O -2.5 0.604", "O -2.5 0.615", "O 0.0 0.015", "O 0.0 -0.015", "O 2.5 -0.615", "O 2.5 -0.603", "O 5.0 -0.001", "O 5.0 -0.002", "O 7.6 -0.578", "O 7.6 -0.576"]}, "bonds_and_charges": {"about": "An ion's neighbours are the counter-ions within 1.27 times the mean of its three shortest bonds.", "in_a_domain": {"O": {"least_and_most_Bader_charge": [-1.36, -1.34]}, "Hf": {"ions_by_number_of_neighbours": {"7": 2}, "shortest_mean_longest_bond_Å": [2.032, 2.144, 2.233], "least_and_most_Bader_charge": [2.73, 2.73]}, "Zr": {"ions_by_number_of_neighbours": {"7": 2}, "shortest_mean_longest_bond_Å": [2.032, 2.159, 2.246], "least_and_most_Bader_charge": [2.69, 2.69]}}, "within_2.9_Å_of_the_wall": {"O": {"least_and_most_Bader_charge": [-1.36, -1.34]}, "Hf": {"ions_by_number_of_neighbours": {"7": 2}, "shortest_mean_longest_bond_Å": [2.033, 2.142, 2.212], "least_and_most_Bader_charge": [2.73, 2.73]}, "Zr": {"ions_by_number_of_neighbours": {"7": 2}, "shortest_mean_longest_bond_Å": [2.033, 2.158, 2.227], "least_and_most_Bader_charge": [2.69, 2.69]}}, "the_same_at_the_top_of_the_step": {"Hf": {"ions_by_number_of_neighbours": {"7": 2, "8": 1}, "shortest_mean_longest_bond_Å": [2.034, 2.173, 2.462], "least_and_most_Bader_charge": [2.72, 2.75]}, "Zr": {"ions_by_number_of_neighbours": {"7": 2, "8": 1}, "shortest_mean_longest_bond_Å": [2.03, 2.185, 2.397], "least_and_most_Bader_charge": [2.69, 2.71]}, "O": {"least_and_most_Bader_charge": [-1.37, -1.33]}}}, "step": {"wall's_area_in_the_cell_Å2": 26.6, "images'_energies_meV": [0, 118, 603, 932, 756, 385, 55, 412, 743, 932, 609, 122, 0], "share_of_the_step's_dipole_by_formal_charges": [0.0, 0.07, 0.18, 0.34, 0.46, 0.49, 0.5, 0.5, 0.55, 0.66, 0.81, 0.93, 1.0], "furthest_move": "O, by 1.79 Å", "order": "The cell's 2 moving rows go one after another.", "field_that_would_tilt_every_image_below_the_start_to_first_order_MV_per_cm": 37.0}}, "in_r²SCAN": {"lattice_Å": {"a": 5.266, "b": 5.051, "c": 5.078}, "change_of_polarisation_as_the_wall_passes_by_Berry_phases_µC_per_cm2": 103.7}, "in_PBEsol": {"lattice_Å": {"a": 5.242, "b": 5.034, "c": 5.056}, "change_of_polarisation_as_the_wall_passes_by_Berry_phases_µC_per_cm2": 108.8}, "beyond_DFT": {"about": "Single points in a shorter cell, of 60 atoms, on the main method's structures and lattice. The RPA is on r²SCAN's orbitals, at 570 eV with a screening cutoff of 400 eV, and its convergence wasn't tested. Our DFT code warned of nothing.", "wall_energy_and_barrier_mJ_per_m2": {"RPA": [-33, 524], "r²SCAN": [-22, 525]}}, "band_edges": {"about": "On the k-mesh, with the potentials lined up in the middles of the domains.", "r²SCAN+rVV10": {"gap_of_a_single_domain_eV": 4.511, "gap_of_the_cell_with_walls_eV": 4.463, "shifts_of_its_valence_and_conduction_edges_eV": [-0.01, -0.06]}, "HSE06": {"gap_of_a_single_domain_eV": 5.624, "gap_of_the_cell_with_walls_eV": 5.575, "shifts_of_its_valence_and_conduction_edges_eV": [-0.01, -0.06]}}, "structure_in_r²SCAN+rVV10": {"about": "The atoms within 5.5 Å of the plane where the domains were joined, in Å.", "cell": [[5.063, 0.0, 0.0], [0.0, 5.251, 0.0], [0.0, 0.0, 55.365]], "atoms": ["O 1.304 1.391 -4.823", "O 3.851 1.230 -4.824", "O 1.304 4.019 -5.233", "O 3.850 3.853 -5.230", "Hf 0.046 2.796 -3.861", "Zr 2.578 -0.171 -3.854", "O 1.899 0.646 -2.112", "O 4.440 1.931 -2.140", "O 1.909 3.275 -2.906", "O 4.453 4.555 -2.882", "Hf 0.023 0.178 -1.158", "Zr 2.553 2.449 -1.164", "O 1.276 1.372 0.219", "O 3.823 1.255 0.222", "O 1.246 3.880 -0.227", "O 3.794 3.998 -0.224", "Hf -0.018 2.803 1.154", "Zr 2.515 -0.176 1.160", "O 0.616 1.929 2.877", "O 3.160 0.649 2.902", "O 0.629 4.556 2.136", "O 3.170 3.271 2.108", "Hf -0.040 0.170 3.857", "Zr 2.491 2.454 3.850", "O 1.219 1.228 5.226", "O 3.765 1.393 5.228", "O 1.218 3.855 4.820", "O 3.765 4.016 4.818"]}, "run_times": ["r²SCAN+rVV10 relaxation of the unit cell in our DFT code, with starts or steps proposed by the learned potential PET-MAD, and its Berry phases (12 atoms): 55 s on 8 vCPUs (AMD EPYC).", "r²SCAN+rVV10 relaxations and elastic bands of a clean wall in our DFT code, with starts or steps proposed by the learned potential PET-MAD (132 atoms): 9,040 s on 16 vCPUs (AMD EPYC).", "r²SCAN+rVV10 single points in our DFT code, with a search for lower electronic states (132 atoms): 1,165 s on 16 vCPUs (AMD EPYC).", "LDA relaxation of the unit cell in our DFT code, with starts or steps proposed by the learned potential PET-MAD, and its Berry phases (12 atoms): 55 s on 8 vCPUs (AMD EPYC).", "LDA single points in our DFT code, with a search for lower electronic states (132 atoms): 393 s on 16 vCPUs (Intel Xeon).", "HSE06 relaxation of the unit cell in our DFT code, with starts or steps proposed by the learned potential PET-MAD (12 atoms): 60 s on 8 vCPUs (AMD EPYC).", "HSE06 single points in our DFT code, with a search for lower electronic states (132 atoms): 142 s on one H200.", "r²SCAN relaxation of the unit cell in our DFT code, with starts or steps proposed by the learned potential PET-MAD, and its Berry phases (12 atoms): 61 s on 8 vCPUs (AMD EPYC).", "r²SCAN relaxations and elastic bands of a clean wall in our DFT code, with starts or steps proposed by the learned potential PET-MAD (132 atoms): 7,343 s on 16 vCPUs (AMD EPYC).", "r²SCAN single points in our DFT code, with a search for lower electronic states (132 atoms): 1,266 s on 16 vCPUs (Intel Xeon).", "PBEsol relaxation of the unit cell in our DFT code, with starts or steps proposed by the learned potential PET-MAD, and its Berry phases (12 atoms): 62 s on 8 vCPUs (AMD EPYC).", "PBEsol relaxations and elastic bands of a clean wall in our DFT code, with starts or steps proposed by the learned potential PET-MAD (132 atoms): 9,290 s on 16 vCPUs (AMD EPYC).", "PBEsol relaxations and elastic bands of a clean wall in our DFT code, with starts or steps proposed by the learned potential PET-MAD and a rough term for long-range fields (132 atoms): 14,675 s on 16 vCPUs (Intel Xeon).", "PBEsol single points in our DFT code, with a search for lower electronic states (132 atoms): 369 s on 16 vCPUs (Intel Xeon).", "r²SCAN+rVV10 relaxations and elastic bands of a clean wall in our DFT code, with starts or steps proposed by the learned potential PET-MAD and a rough term for long-range fields (60 atoms): 2,066 s on 16 vCPUs (AMD EPYC).", "single point with r²SCAN, then the RPA, in our DFT code, 3 runs (60 atoms): 96 to 101 s each on one H200."]}